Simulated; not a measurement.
{"series": "Ag in silicides, on a metal's site", "what_changes": "the host", "about": "These values are gathered from the members' own records, and the series may have further members that aren't given here. A pair of members is compared in the methods that have both. The methods disagree on it if two put it in opposite orders, each by more than any stated margin, and it's otherwise too close to tell if one is within that margin. Signs are counted likewise. A percentage is null where the mean size is within the margin. Agreement between methods doesn't show that they're right.", "quantities": [{"quantity": "the solution energy from the guest's element, with the replaced atom going to its own pure element, in eV", "methods_and_checks": [{"for": ["C49 TiSi₂ (Ti site)", "TiSi (Ti site)", "TiSi₂ (Ti site)", "Ti₅Si₃ (Ti site)", "CoSi₂ (Co site)", "NiSi (Ni site)", "NiSi₂ (Ni site)", "Ni₂Si (Ni site)", "Ni₃Si (Ni site)", "NbSi₂ (Nb site)", "MoSi₂ (Mo site)", "Mo₃Si (Mo site)", "CsCl-type RuSi (Ru site)", "RhSi (Rh site)", "Pd₂Si (Pd site)", "TaSi₂ (Ta site)", "WSi₂ (W site)", "IrSi (Ir site)"], "about": "Calculated in the DFT code at 0 K, at r²SCAN's structures, which began from a learned potential's search. The other methods are single points. These solution energies haven't been checked against measurements."}, {"for": ["VSi₂ (V site)", "CoSi (Co site)"], "about": "The other methods are single points. These solution energies haven't been checked against measurements."}], "members": [{"member": "C49 TiSi₂ (Ti site)", "r²SCAN": 4.78, "PBEsol": 4.52, "RPBE": 4.3, "optB86b-vdW": 4.43}, {"member": "TiSi (Ti site)", "r²SCAN": 3.6, "PBEsol": 3.34, "RPBE": 3.25, "optB86b-vdW": 3.33}, {"member": "TiSi₂ (Ti site)", "r²SCAN": 3.72, "PBEsol": 3.42, "RPBE": 3.4, "optB86b-vdW": 3.41}, {"member": "Ti₅Si₃ (Ti site)", "r²SCAN": 2.04, "PBEsol": 1.79, "RPBE": 1.81, "optB86b-vdW": 1.79}, {"member": "VSi₂ (V site)"}, {"member": "CoSi (Co site)"}, {"member": "CoSi₂ (Co site)", "r²SCAN": 2.85, "PBEsol": 2.89, "RPBE": 2.85, "optB86b-vdW": 2.91}, {"member": "NiSi (Ni site)", "PBEsol": 2.43, "RPBE": 2.43, "optB86b-vdW": 2.42}, {"member": "NiSi₂ (Ni site)", "r²SCAN": 3.97, "PBEsol": 3.51, "RPBE": 3.37, "optB86b-vdW": 3.4}, {"member": "Ni₂Si (Ni site)", "r²SCAN": 2.07, "PBEsol": 1.95, "RPBE": 1.89, "optB86b-vdW": 1.89}, {"member": "Ni₃Si (Ni site)", "r²SCAN": 1.98, "PBEsol": 1.79, "RPBE": 1.78, "optB86b-vdW": 1.76}, {"member": "NbSi₂ (Nb site)", "r²SCAN": 4.1, "PBEsol": 3.64, "RPBE": 3.71, "optB86b-vdW": 3.65}, {"member": "MoSi₂ (Mo site)", "note": "Its own record lists a doubt.", "r²SCAN": 4.5, "PBEsol": 4.01, "RPBE": 4.05, "optB86b-vdW": 3.96}, {"member": "Mo₃Si (Mo site)", "r²SCAN": 3.19, "PBEsol": 3.0, "RPBE": 3.01, "optB86b-vdW": 2.98}, {"member": "CsCl-type RuSi (Ru site)", "note": "Its own record lists a doubt.", "r²SCAN": 4.22, "PBEsol": 3.71, "RPBE": 3.73, "optB86b-vdW": 3.66}, {"member": "RhSi (Rh site)", "r²SCAN": 2.36, "PBEsol": 2.21, "RPBE": 2.23, "optB86b-vdW": 2.13}, {"member": "Pd₂Si (Pd site)", "r²SCAN": 1.03, "PBEsol": 0.96, "RPBE": 0.98, "optB86b-vdW": 0.96}, {"member": "TaSi₂ (Ta site)", "r²SCAN": 4.17, "PBEsol": 3.69, "RPBE": 3.74, "optB86b-vdW": 3.7}, {"member": "WSi₂ (W site)", "note": "Its own record lists a doubt.", "r²SCAN": 4.24, "PBEsol": 3.78, "RPBE": 3.78, "optB86b-vdW": 3.72}, {"member": "IrSi (Ir site)", "r²SCAN": 1.55, "PBEsol": 1.36, "RPBE": 1.44, "optB86b-vdW": 1.31}]}, {"quantity": "the migration barrier of the guest and a vacancy as a pair, along the easiest direction, in eV"}, {"quantity": "the activation energy at a fixed concentration of vacancies, in eV"}, {"quantity": "the binding energy of the lowest pair of the guest and a vacancy, positive where they attract, in eV"}]}